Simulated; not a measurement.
{"formula": "Ti2GaN", "space_group": "P6_3/mmc", "property": "the elastic constants, and the bulk, shear and Young's moduli", "method": {"name": "small strains, starting from the crystal as relaxed in RPBE", "program": "our DFT code", "run_in": "RPBE", "as_run": ["Our DFT code strained the relaxed crystal, in RPBE."], "in_general": "The cell is strained slightly along each independent direction, its atoms are relaxed, and the elastic constants are read from the stresses, in the ground state's own method and magnetic order. The moduli are Hill's means for a dense polycrystal at 0 K. They say how a perfect crystal gives at first, and nothing of when it yields or breaks. Our DFT code, VASP or ABINIT gives the forces and stresses, and our own scripts fit the constants to them. Outside our DFT code they also relax the atoms, and they correct VASP's stress for its cutoff."}, "notes": ["Our DFT code strained the relaxed crystal, in RPBE."], "structure": {"cell": {"a": 3.033, "c": 13.455}, "sites": [["Ti", "4f", "1/3", "2/3", 0.5861], ["Ga", "2c", "1/3", "2/3", 0.25], ["N", "2a", 0, 0, 0]], "relaxed_in": "RPBE", "starting_structure": "a calculated one from the Materials Project"}, "values": {"bulk_modulus_in_GPa": 148, "shear_modulus_in_GPa": 105, "Young's_modulus_in_GPa": 254}, "notes_on_the_results": {"notes": ["Elastic constants in GPa (atoms relaxed under strains of about 2%, x along a and y in the plane of a and b): C₁₁ = 284, C₁₂ = 70.8, C₁₃ = 89.9, C₃₃ = 264, C₄₄ = 113.", "A polycrystal, by Hill's mean: bulk modulus 148 GPa, shear modulus 105 GPa, Young's modulus 254 GPa, Poisson's ratio 0.21."]}, "run_times": {"this_calculation": ["Our DFT code, RPBE relaxation in a fixed cell for the elastic constants, 4 runs (8 atoms, 2,420 k-points): from 8 s (3 steps) to 80 s (5 steps) on 16 vCPUs, summing to 2.2 min."]}}